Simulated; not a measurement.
{"formula": "Li2Mg3PaSe6", "space_group": "C2/m", "property": "refractive index and optical absorption", "method": {"name": "r²SCAN by independent particles, moved to HSE06's gap, without excitons, local fields, phonons or spin–orbit coupling", "program": "dft", "known_error": "We have no test on magnets, and in our tests on 54 other crystals with direct gaps over 1.2 eV, it missed the refractive index measured below the gap by 3% on average."}, "notes": ["Spin–orbit coupling, which is left out, splits a partly filled f shell, and may change the gap and this spectrum markedly.", "The onsets share the error of HSE06's gap. We have no test on such magnets, and in our tests on four magnetic dioxides of actinides HSE06 missed the measured gap by 0.3 eV on average.", "The remaining notes are on the crystal's structure and ground state.", "Few compounds of Pa have been made, so a missing competing phase is likelier than usual.", "A partly filled 5f shell has several states in r²SCAN, and a calculation can end in one that is up to 0.1 eV per atom above the lowest, with another gap and another ranking of the magnetic orders.", "r²SCAN puts the filled 5f levels of protactinium too high and the empty ones too low, so the real gap may be much wider than r²SCAN's.", "With spin–orbit coupling a gap in r²SCAN is usually too narrow, so it needn't be nearer the real one than the gap without.", "r²SCAN can choose the wrong magnetic order, or give one to a crystal that really has none."], "caution": "Some of these results are doubtful; see the notes after them.", "structure": {"cell": {"a": 6.828, "b": 11.817, "c": 6.856, "beta": 109.53}, "sites": [["Li", "4g", 0, 0.1668, 0], ["Mg", "2c", 0, 0, 0.5], ["Mg", "4h", 0, 0.3357, 0.5], ["Pa", "2b", 0, 0.5, 0], ["Se", "4i", 0.2489, 0, 0.2572], ["Se", "8j", 0.2455, 0.168, 0.7378]], "relaxed_in": "r²SCAN", "starting_structure": "a calculated one from the Alexandria database"}, "values": {"refractive_index_at_long_wavelengths": 2.31, "electronic_permittivity": 5.33, "refractive_index_at_589_nm": 2.39, "refractive_index_at_589_nm_by_polarisation": {"along b": 2.38, "along a": 2.38, "perpendicular to the ab plane": 2.42}, "birefringence_at_long_wavelengths": 0.03, "birefringence_at_589_nm": 0.035, "abbe_number": null, "onset_of_direct_absorption_at_1_per_μm_eV": 3.18, "onset_above_band_gap_eV": 0.49, "onset_of_direct_absorption_at_10_per_μm_eV": 4.51, "direct_absorption_at_589_nm_per_μm": 0, "efficiency_of_an_ideal_solar_cell_0.5_μm_thick_by_direct_absorption_percent": 2.8}, "ground_state": {"method": "r²SCAN", "program": "dft", "energy_above_hull_meV_per_atom": 1, "magnetic_order": "antiferromagnetic", "kind_of_order_is_decided_in_this_method": false}, "notes_on_the_results": {"notes": ["Every transition is moved up by 1.63 eV, which makes the least direct gap 2.69 eV, as in HSE06. That is also its band gap, to within 0.02 eV.", "The transition across r²SCAN's least direct gap is forbidden or nearly so: its Kane energy 2|p|²/m is under 0.01 eV. The first transition at that point whose mean Kane energy is 1 eV or more lies 2.86 eV higher.", "Direct absorption that is under 1 per μm, but can still matter in a thick piece, begins at the least direct gap of 2.69 eV.", "Some polarisation reaches 1 per μm at 2.81 eV, and each has done so by 3.28 eV. But they don't all reach it at once until 3.74 eV.", "Up to 10 eV, the mean ε₂, smoothed by 0.1 eV, has peaks of 8.9 at 6.2 eV and 9.3 at 8.3 eV.", "The mean index rises by 0.0690 from 656 to 486 nm, for an Abbe number of 20.2, which doesn't count, since the crystal absorbs at or near those wavelengths.", "Sunlight (AM1.5G) offers 4.2 mA/cm² above the band gap of 2.68 eV, of which a film 500 nm thick on a mirror, with no reflection at its front, absorbs 1.3. With only the radiative loss of a perfect absorber with that gap, a film's efficiency would be 2.8%. That is as uncertain as the absorption near the edge.", "The shift exceeds the gap that it corrects, so the strength of the absorption near the edge is uncertain. Where that absorption is strong, the index is uncertain too, even at long wavelengths. In a magnet one shift for all transitions is crude, and those within an ion's own shell, which colour many such crystals, are missing. With Pa, spin–orbit coupling could lower the edge by anything from almost nothing to about 1.2 eV, and no value from this spectrum is corrected for that. If p, d or f levels of Pa form a band edge, spin–orbit coupling mixes them, which can brighten a weak or forbidden transition, though not one that parity forbids, and can shrink the spread between polarisations. r²SCAN misplaces the f levels of Pa, so the transitions from or to them are unreliable.", "The remaining notes are on the crystal's structure and ground state.", "The ground state's moments on protactinium are the spins alone, without the orbital moments that spin–orbit coupling brings. The real moments on protactinium, and their order, may be quite different, or they may vanish.", "The magnetic order is undecided, since the lowest states are too close to rank with confidence.", "The gap depends on the order: in r²SCAN and on the same k-points, another state, with a net moment of 1.0 μB per formula unit, has a gap that is 0.09 eV narrower.", "The ground state's band edges weren't searched for again with spin–orbit coupling, so its gap with that may be too wide."]}, "run_times": {"this_property": ["HSE06 single point with band energies, 2 runs (24 atoms, 18 k-points, bands at 5 k-points, spin-polarised): 5.2 to 5.9 min each on 32 vCPUs (Intel Xeon).", "PBEsol+U single point, 2 runs (24 atoms, 9 k-points, spin-polarised): 22 to 27 s each on 4 vCPUs (Intel Xeon).", "PBEsol+U search for the lowest filling of the orbitals (24 atoms, 9 k-points, spin-polarised, light settings): 16 s on 4 vCPUs (Intel Xeon).", "r²SCAN single point with independent-particle optics, 2 runs (24 atoms, 96 k-points, spin-polarised): 1.9 min (1 k-point for the optics, 59 empty bands) and 21 min (122 empty bands, k·p interpolation between the k-points) on 16 vCPUs.", "Together these used 12 vCPU-hours."]}}